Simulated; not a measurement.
{"formula": "C5H8Cl3MnNO", "space_group": "P2_1/c", "property": "altermagnetism and spin splitting", "method": {"name": "r²SCAN+rVV10", "program": "dft", "known_error": "Its classing of a given order agreed with a second analysis for all 137 antiferromagnets in our tests, and r²SCAN overstated the largest splitting by 40% in the one metal that we set against photoemission (Yang et al., arXiv:2405.12575)."}, "notes": ["These values belong to the calculated collinear order, which may well not be the real one, and another order would have others.", "The remaining notes are on the crystal's structure and ground state.", "Without a U, the gap in r²SCAN+rVV10 of a compound with moments on an open d shell can be several times too narrow.", "r²SCAN+rVV10 can choose the wrong magnetic order, or give one to a crystal that really has none."], "caution": "Some of these results are doubtful; see the notes after them.", "values": {"is_altermagnet": true, "largest_spin_moment_within_a_sphere_μB": 4.23, "wave_type": "d", "mean_splitting_in_the_top_1_eV_of_filled_states_eV": 0.001, "mean_splitting_in_the_bottom_1_eV_of_empty_states_eV": 0.002, "largest_splitting_in_those_filled_states_eV": 0.006, "is_clearly_below_other_sorts_of_order": false, "best_other_order_less_best_altermagnet_meV_per_magnetic_atom": 0.0}, "structure": {"cell": {"a": 11.283, "b": 7.145, "c": 14.076, "beta": 126.12}, "sites": [["N", "4e", 0.1485, 0.1325, 0.2549], ["H", "4e", -0.0012, 0.6314, 0.426], ["H", "4e", 0.0896, 0.1333, 0.4593], ["H", "4e", 0.1706, 0.636, 0.2222], ["H", "4e", 0.2165, 0.636, 0.4195], ["H", "4e", 0.233, 0.1303, 0.2464], ["H", "4e", 0.2934, 0.1311, 0.4366], ["H", "4e", 0.4244, 0.0001, 0.8702], ["H", "4e", 0.4835, 0.1955, 0.9306], ["Mn", "4e", 0.4998, 0.6609, 0.7602], ["C", "4e", 0.0113, 0.1325, 0.1553], ["C", "4e", 0.0641, 0.1338, 0.3723], ["C", "4e", 0.0795, 0.6342, 0.2288], ["C", "4e", 0.1064, 0.6338, 0.3389], ["C", "4e", 0.1787, 0.133, 0.3624], ["O", "4e", 0.4262, 0.1332, 0.8539], ["Cl", "4e", 0.3032, 0.0872, 0.1304], ["Cl", "4e", 0.3207, 0.5962, 0.1229], ["Cl", "4e", 0.4274, 0.6968, 0.8946]], "relaxed_in": "r²SCAN+rVV10", "starting_structure": "a measured one from the Crystallography Open Database"}, "ground_state": {"method": "r²SCAN+rVV10", "program": "dft", "energy_above_hull_meV_per_atom": 130, "magnetic_order": "antiferromagnetic"}, "notes_on_the_results": {"notes": ["In the calculated order, spins are opposed in all of the Mn–Mn pairs at 3.58 Å. The real crystal's pattern can be another.", "It is an altermagnet, of d-wave type. No translation or inversion takes one spin's atoms to the other's, but a twofold screw rotation does. So the two spins' bands are split, with a sign that changes across two surfaces through Γ. Of the orders that were searched, the best that isn't an altermagnet lies within 0.5 meV per Mn of it, which is too close to rank. That compares the best order of each sort on the structure and k-points of the search's rougher runs, and so leaves out what each gains by relaxing. The two oppose about the same shares of the near pairs of spins, so a list of orders by those shares may show them as one. An order that alternates from cell to cell is no altermagnet. For each of the 7 distinct ways to double the cell, the one that is most like this order was also run, with no atom moved from this order's own relaxed structure. The lowest of those, which alternates across the (100) planes, lies within 0.5 meV per Mn of it, which is too close to rank. The energy that is given for the best other order counts the lowest of the doubled cells too.", "The splittings leave out spin–orbit coupling, and are between each band and the same band of the other spin at its k-point. A mean splitting is over a mesh of 251 k-points that is skewed to keep off the planes where symmetry allows no splitting. The largest splitting found in the top 1 eV of the filled states is 0.006 eV, between −0.06 and −0.05 eV from the valence top, at a point near k = (0.33, 0.17, −0.17). Bands are paired in order of energy, which understates a splitting where they cross. Here k is in the reciprocal axes of the conventional cell."]}, "run_times": {"this_property": ["r²SCAN+rVV10 single point with band energies (76 atoms, 50 k-points, bands at 125 k-points, spin-polarised): 2.7 min on 16 vCPUs (AMD EPYC).", "r²SCAN+rVV10 single point, 8 runs (spin-polarised): from 33 s (76 atoms, 32 k-points) to 76 s (152 atoms, 16 k-points) on 16 vCPUs, summing to 8.1 min.", "Together these used 2.9 vCPU-hours."]}}